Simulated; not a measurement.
{"formula": "AgI", "space_group": "P6_3mc", "property": "the elastic constants, and the bulk, shear and Young's moduli", "method": {"name": "small strains, starting from the crystal as relaxed in r²SCAN", "program": "VASP 6.6.1", "run_in": "r²SCAN", "as_run": ["VASP strained the relaxed crystal, in r²SCAN."], "in_general": "The cell is strained slightly along each independent direction, its atoms are relaxed, and the elastic constants are read from the stresses, in the ground state's own method and magnetic order. The moduli are Hill's means for a dense polycrystal at 0 K. They say how a perfect crystal gives at first, and nothing of when it yields or breaks. Our DFT code, VASP or ABINIT gives the forces and stresses, and our own scripts fit the constants to them. Outside our DFT code they also relax the atoms, and they correct VASP's stress for its cutoff."}, "notes": ["VASP strained the relaxed crystal, in r²SCAN."], "structure": {"cell": {"a": 4.65, "c": 7.594}, "sites": [["Ag", "2b", "1/3", "2/3", 0], ["I", "2b", "1/3", "2/3", 0.3752]], "relaxed_in": "r²SCAN", "starting_structure": "a measured one from the Crystallography Open Database"}, "values": {"bulk_modulus_in_GPa": 29, "shear_modulus_in_GPa": 5, "Young's_modulus_in_GPa": 14}, "notes_on_the_results": {"notes": ["Elastic constants in GPa (atoms relaxed under strains of about 1%, x along a and y in the plane of a and b): C₁₁ = 35.2, C₁₂ = 26.1, C₁₃ = 24.1, C₃₃ = 39.6, C₄₄ = 4.1.", "A polycrystal, by Hill's mean: bulk modulus 28.7 GPa, shear modulus 4.8 GPa, Young's modulus 13.6 GPa, Poisson's ratio 0.42."]}, "run_times": {"this_calculation": ["The learned potential PET-OMat, finite-difference Hessian to precondition DFT's relaxation, 5 runs (4 atoms): 8 to 11 s each on 4 vCPUs, summing to 47 s.", "VASP, r²SCAN relaxation in a fixed cell for the elastic constants, 3 runs (4 atoms, 196 k-points): from 68 s (1 step) to 3.6 min (3 steps) on 4 vCPUs (AMD EPYC), summing to 7.3 min.", "VASP, r²SCAN relaxation in a fixed cell for the elastic constants, 2 runs (4 atoms, 196 k-points, 2 steps): 97 s to 1.8 min each on 16 vCPUs.", "Together these used 87 vCPU-minutes."]}}